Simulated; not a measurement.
{"formula": "K2ZnH4", "space_group": "Pnma", "property": "elastic stiffness", "method": {"name": "r²SCAN, from the stresses under strains of about 1% with the atoms relaxed, at 0 K", "program": "dft", "known_error": "In our tests of r²SCAN on semiconductors and insulators without moments, the bulk modulus was typically 6% from the measured one (167 crystals), and the shear modulus 4%, mostly too high (57)."}, "notes": ["The constants are the independent ones, in Voigt's notation, with x along a and y in the plane of a and b.", "The first three moduli are a polycrystal's, as Hill's means of Reuss's and Voigt's bounds, and they give the sound speeds and the Debye temperature. The hydrostatic bulk modulus is a single crystal's, in the limit of zero pressure. The minimum conductivity is Cahill's estimate of what vibrations alone would carry in the same solid fully disordered, at high temperature, and isn't the crystal's.", "An elastically stable crystal can still have unstable vibrations.", "The remaining notes are on the crystal's structure and ground state.", "The gap in r²SCAN is typically 20 to 30% too narrow, by our tests."], "values": {"bulk_modulus_GPa": 19.0, "shear_modulus_GPa": 13.1, "young_modulus_GPa": 32.0, "poisson_ratio": 0.22, "elastically_stable": true, "elastic_constants_GPa": {"C11": 34.4, "C12": 11.0, "C13": 12.3, "C22": 37.0, "C23": 8.9, "C33": 35.3, "C44": 13.1, "C55": 13.9, "C66": 14.0}, "density_g_per_cm3": 2.16, "hydrostatic_bulk_modulus_GPa": 19.0, "bulk_modulus_bounds_GPa": [19.0, 19.0], "shear_modulus_bounds_GPa": [13.1, 13.2], "universal_anisotropy_index": 0.02, "bulk_over_shear_modulus": 1.45, "young_moduli_along_x_y_z_GPa": [28.3, 32.7, 30.2], "linear_compressibilities_along_x_y_z_per_TPa": [17.0, 17.7, 18.0], "longitudinal_sound_speed_km_per_s": 4.11, "transverse_sound_speed_km_per_s": 2.46, "mean_sound_speed_km_per_s": 2.73, "debye_temperature_K": 321, "minimum_lattice_thermal_conductivity_W_per_m_K": 0.79}, "structure": {"cell": {"a": 7.74, "b": 5.769, "c": 10.156}, "sites": [["K", "4c", 0.0159, 0.25, 0.186], ["K", "4c", 0.3411, 0.25, 0.9064], ["Zn", "4c", 0.2621, 0.25, 0.5813], ["H", "4c", 0.194, 0.25, 0.4276], ["H", "4c", 0.4729, 0.25, 0.5906], ["H", "8d", 0.1842, 0.0181, 0.6534]], "relaxed_in": "r²SCAN", "starting_structure": "a calculated one from the Materials Project"}, "ground_state": {"method": "r²SCAN", "program": "dft", "energy_above_hull_meV_per_atom": 0, "magnetic_order": "none"}, "run_times": {"this_property": ["r²SCAN relaxation in a fixed cell for the elastic constants, 7 runs (28 atoms, 54 k-points): from 14 s (1 step) to 40 s (3 steps) on 4 vCPUs, summing to 3.3 min."]}}